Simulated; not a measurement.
{"formula": "Li5AuO4", "space_group": "C2/m", "property": "band gap", "method": {"name": "HSE06, without phonons or spin–orbit coupling, but for the values that name the coupling", "program": "dft", "known_error": "In our one test on a compound with trivalent Cu, Ag or Au, the mixed-valent AgO, HSE06's gap was a few tenths of an eV narrower than the measured one, though it often overstates other metals' gaps between d levels."}, "notes": ["If this gap lies between the filled and the empty d levels of Au, excitations within that shell can absorb light far below it.", "The change that spin–orbit coupling makes to the gap is from HSE06 made self-consistent with it.", "Coordinates of k are in the reciprocal axes of the conventional cell."], "values": {"band_gap_eV": 3.78, "gap_type": "direct", "valence_top_at": "zone-boundary point k = (0, 1, 0.5)", "conduction_bottom_at": "zone-boundary point k = (0, 1, 0.5)", "least_direct_gap_eV": 3.78, "band_gap_with_spin_orbit_eV": 3.83, "least_direct_gap_with_spin_orbit_eV": 3.83}, "structure": {"cell": {"a": 4.69, "b": 9.443, "c": 4.686, "beta": 102.51}, "sites": [["Li", "2a", 0, 0, 0], ["Li", "4g", 0, 0.2806, 0], ["Li", "4h", 0, 0.2092, 0.5], ["Au", "2d", 0, 0.5, 0.5], ["O", "8j", 0.2442, 0.3526, 0.7498]], "relaxed_in": "r²SCAN", "starting_structure": "a calculated one from the Materials Project"}, "ground_state": {"method": "r²SCAN", "program": "dft", "energy_above_hull_meV_per_atom": 0, "band_gap_eV": 2.44, "band_gap_with_spin_orbit_eV": 2.46, "magnetic_order": "none"}, "notes_on_the_results": {"notes": ["In hindsight, the test on AgO probably shows no error of HSE06's."]}, "run_times": {"this_property": ["HSE06 single point (10 atoms, 96 k-points): 10 s on 16 vCPUs (Intel Xeon).", "HSE06 single point with band energies (10 atoms, 36 k-points, bands at 1 k-point): 7 s on 16 vCPUs (Intel Xeon).", "HSE06+SOC single point with band energies (10 atoms, 36 k-points, bands at 1 k-point): 31 s on 16 vCPUs (Intel Xeon).", "Together these used 13 vCPU-minutes."]}}